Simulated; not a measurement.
{"material": "a (001) superlattice of rutile TiO₂ and SnO₂, with 1 and 1 planes of cations in turn, stress-free", "wanted": "its permittivity, soft modes and gap, as a capacitor's dielectric", "series": ["a (hkl) superlattice of rutile TiO₂ and SnO₂, with 1 and 1 planes of cations in turn, stress-free: the layers' plane changes", "a (001) superlattice of rutile TiO₂ and another oxide, with 1 and 1 planes of cations in turn, stress-free: that oxide changes", "a (001) superlattice of rutile TiO₂ and SnO₂, stress-free: the number of planes of each changes"], "method": "Plane-wave PAW DFT in VASP 6.6.1 (a patched build, r10), at 0 K and without spin, in a neutral periodic cell, Ti₄Sn₄O₁₆. It has a cutoff of 600 eV, mostly the GW potentials, a correction for Pulay stress, and 16 k-points, moved a quarter of a step off Γ. The learned potential PET-MAD searched for distortions from 34 shaken starts, and PBEsol relaxed its lowest minimum. Each functional relaxed the atoms and the lattice itself, and went on downhill wherever a vibration at Γ was unstable, alone or with a strain, whose stiffness was taken from the learned potential. So only distortions with this cell's period were tried. Force constants are by central differences: along all 69 directions in PBEsol, and along the soft and polar ones (9 in r²SCAN+rVV10 and 9 in the LDA) in the others, with PBEsol's between the rest. Optical permittivities and Born charges are by perturbation theory, which VASP doesn't have for meta-GGAs. So each permittivity that is labelled r²SCAN+rVV10 has that functional's structure and forces, but PBEsol's optical part and Born charges on that structure. For fields of 1 MV/cm, the atoms are relaxed at fixed strain under the field's forces on their zero-field Born charges, with the symmetry that the field leaves. Gaps are on a finer mesh through Γ. A hybrid's is for the r²SCAN+rVV10 structure, as PBEsol's gap there plus the hybrid's change from it on a coarse mesh. The dielectric-dependent hybrid is PBE0 with its share of exact exchange set to 1 over PBEsol's mean optical permittivity there.", "definitions": "Permittivities are relative and at fixed strain, for one domain with classical ions at 0 K, and have no part from moving walls, hopping defects or carriers. a, b and c are the conventional axes of the ideal rutile structure, as this cell deforms them. Where it shears them, values along a, b and c are along the three perpendicular directions that lie nearest to them. A mean is a third of the trace. A numerical range is for every force constant being 0.1 eV/Å² stiffer or softer, and a permittivity is given as over a value where a direction that carries a dipole is too flat to resolve. The permittivity between two fields is the change in electric displacement over the change in field, each applied to the relaxed cell. An axis's soft mode is the lowest transverse vibration that gives at least a tenth of the ions' permittivity along it, or else the one that gives most. Where several give about a tenth, a slight change in the forces can change which that is. A negative frequency is an imaginary one. A polar distortion is one that allows a polarisation which the ions on their ideal sites wouldn't, and may be only a dopant's off-centring. Shifts are from the nearest ideal sites, less the anions' mean shift. Their polarisation has no part from the electrons, and includes that of the atoms that move around a dopant or vacancy, which isn't ferroelectricity. Space groups hold within 0.012 Å, and coordinations are Hoppe's effective ones. A cell's framework is the bonds of the cations on Ti's sites, up to 1.3 times each one's mean length. The cell counts as its phase while it keeps most of the ideal framework's bonds, gains few others, and keeps roughly its shape, so it may be tilted, distorted, or rebuilt around a dopant.", "known_errors": ["Against measurements, where the first method is judged by marks that were set beforehand. In these checks alone, a cell with any polar distortion counts as having a 1/ε of 0, since none of the measured crystals is ferroelectric.", "1/ε of rutile, anatase, SnO₂ and GeO₂ at room temperature, in r²SCAN+rVV10, PBEsol and the LDA: 7 values are off by a mean 27%, 31% and 21%, or with signs −23%, −31% and −19% (mark 20%). That misses.", "1/ε of rutile, titanates and BaZrO₃ under 50 K, in r²SCAN+rVV10, PBEsol and the LDA: 6 values are off by a mean 32%, 49% and 31%, or with signs −27%, −49% and −2.7% (mark 20%). That misses.", "1/ε between undoped oxides or their axes, in r²SCAN+rVV10, PBEsol and the LDA: 20 changes are off by 23%, 24% and 26% of their mean size (mark 50%); the sign is right in 20, 20 and 20 of 20 (mark 80%). That passes. Scored again afterwards, with each polar cell's own permittivity: 20 changes are off by 24%, 26% and 26% of their mean size; the sign is right in 20, 19 and 20 of 20.", "SrTiO₃'s permittivity between ±1 MV/cm at room temperature, from a fit that is probably extrapolated, and which of two directions in rutile a field lowers more, in r²SCAN+rVV10, PBEsol and the LDA: 1 value is off by 39%, 54% and 17%, or with signs 39%, 54% and 17% (mark 30%); the sign is right in 1, 1 and 1 of 1 (mark 100%). That misses.", "Undoped oxides' soft modes at room temperature, in r²SCAN+rVV10, PBEsol and the LDA: 11 values are off by a mean 17%, 27% and 15%, or with signs −14%, −27% and −9% (mark 15%). That misses.", "Undoped oxides' lattice constants at room temperature, in r²SCAN+rVV10, PBEsol and the LDA: 12 values are off by a mean 0.2%, 0.3% and 1.2%, or with signs −0.2%, −0.3% and −1.2% (mark 0.5%). That passes.", "Undoped oxides' optical permittivity, which for the first method is PBEsol's on its structure, in r²SCAN+rVV10, PBEsol and the LDA: 7 values are off by a mean 15%, 16% and 15%, or with signs 15%, 16% and 15% (mark 10%). That misses.", "Undoped oxides' gaps, mostly optical ones, in HSE06, the dielectric-dependent hybrid, r²SCAN+rVV10, PBEsol and the LDA: 18 values are off by a mean 8%, 6%, 29%, 42% and 40%, or with signs −2.6%, 3.0%, −29%, −42% and −40% (mark 10%); 11 changes are off by 38%, 20%, 38%, 48% and 43% of their mean size (mark 50%); the sign is right in 10, 11, 10, 9 and 10 of 11 (mark 80%). That passes.", "No superlattice has a check against measurements.", "Undoped rutile TiO₂ is much too soft here. Its permittivity in r²SCAN+rVV10 is about 270 along a and 440 along c, against a measured 90 and 167 at room temperature, and 115 and 251 at 4 K (Samara and Peercy). So it probably turns polar too readily with strain or dopants. In PBEsol even the stress-free crystal distorts, by its vibration at (½, ½, ¼), which the real one doesn't.", "A ferroelectric cell's permittivity is that of one frozen domain. So a dopant or strain that makes it more polar can lower it here, and yet raise it at room temperature, by bringing the Curie point nearer. No such permittivity has a check against measurements.", "A finer k-mesh moved a soft mode's force constant by up to 0.1 eV/Å² in rutile, anatase and SrTiO₃, which is about 3% of a permittivity of 100, and 30% of one of 1,000. Equivalent axes can differ by as much. Four cases were repeated whole on finer meshes, which moved their gaps by under 1%.", "In the first 63 repeats in Quantum ESPRESSO, with other potentials, PBEsol's 1/ε differed by a median 3%. Soft crystals differed more: KTaO₃'s permittivity was about 330 here and 2,500 there, and BaO's 109 and 75.", "The learned potential slightly favours polar forms. Of the first 135 cells that were searched again from another seed, two ended lower, by 1 and 4 meV per formula unit. "], "doubts": ["Some of these results are doubtful; see the notes after them."], "static_permittivity_normal_to_the_layers": {"r²SCAN+rVV10": 61.5, "PBEsol": 42.4, "LDA": 86.0}, "static_permittivity_along_a_b_c": {"r²SCAN+rVV10": [21.5, 21.5, 61.5], "PBEsol": [22.6, 22.6, 42.4], "LDA": [22.1, 22.1, 86.0]}, "mean_static_permittivity": {"r²SCAN+rVV10": 34.9, "PBEsol": 29.2, "LDA": 43.4}, "principal_static_permittivities": {"r²SCAN+rVV10": [18.1, 25.0, 61.5], "PBEsol": [19.5, 25.7, 42.4], "LDA": [19.0, 25.2, 86.0]}, "optical_permittivity_along_a_b_c": {"PBEsol on the r²SCAN+rVV10 structure": [5.34, 5.34, 6.27], "PBEsol": [5.31, 5.31, 6.13], "LDA": [5.32, 5.32, 6.32]}, "normal to the layers": {"static_permittivity's_numerical_range": {"r²SCAN+rVV10": [59.9, 63.2], "PBEsol": [41.7, 43.2], "LDA": [82.9, 89.5]}, "permittivity_between_fields_of_±1_MV_per_cm": {"r²SCAN+rVV10": 268, "PBEsol": 44.9, "LDA": 251}, "polarisation_gained_in_each_field_uC_per_cm2": {"r²SCAN+rVV10": [4.36, 42.93], "PBEsol": [3.28, 4.49], "LDA": [5.46, 38.77]}, "energy_stored_in_each_field_J_per_cm3": {"r²SCAN+rVV10": [2.07, 2.13], "PBEsol": [1.58, 2.41], "LDA": [2.47, 2.54]}}, "soft_mode_along_a_b_c_per_cm": {"r²SCAN+rVV10": [247, 247, 124], "PBEsol": [231, 231, 140], "LDA": [237, 237, 108]}, "its_share_of_the_ions'_permittivity": {"r²SCAN+rVV10": [0.31, 0.31, 0.63], "PBEsol": [0.33, 0.33, 0.43], "LDA": [0.32, 0.32, 0.71]}, "the_cell's_lowest_and_highest_optical_vibration_per_cm": {"PBEsol": [52, 769]}, "gap_eV": {"r²SCAN+rVV10": 2.36, "PBEsol": 1.93, "LDA": 1.87, "HSE06": 3.59, "dielectric-dependent hybrid": 3.62}, "dielectric-dependent_hybrid's_share_of_exact_exchange": 0.177, "space_group": {"r²SCAN+rVV10": "Cmm2, with a polar distortion", "PBEsol": "Cmm2, with a polar distortion", "LDA": "Cmm2, with a polar distortion"}, "a_b_c_A": {"r²SCAN+rVV10": [4.678, 4.678, 3.076], "PBEsol": [4.696, 4.696, 3.077], "LDA": [4.653, 4.653, 3.051]}, "angles_deg": {"r²SCAN+rVV10": [90.0, 90.0, 90.4], "PBEsol": [90.0, 90.0, 90.5], "LDA": [90.0, 90.0, 90.3]}, "volume_per_formula_unit_A3": {"r²SCAN+rVV10": 33.66, "PBEsol": 33.93, "LDA": 33.03}, "mean_polar_shift_of_Ti_along_a_b_c_A": {"r²SCAN+rVV10": [0.0, 0.0, 0.113], "PBEsol": [0.0, 0.0, 0.14], "LDA": [0.0, 0.0, 0.094]}, "polarisation_of_the_ions'_shifts_by_formal_charges_uC_per_cm2": {"r²SCAN+rVV10": 11.0, "PBEsol": 13.5, "LDA": 9.2}, "what_explains_them_in_r²SCAN+rVV10": {"by_element": {"Sn": {"mean_bond_A": 2.051, "shortest_bond_A": 2.04, "coordination": 6.0, "largest_shift_A": 0.0, "mean_PBEsol_born_charge_along_a_b_c_e": [5.03, 5.03, 4.39]}, "Ti": {"mean_bond_A": 1.957, "shortest_bond_A": 1.893, "coordination": 5.7, "largest_shift_A": 0.11, "mean_PBEsol_born_charge_along_a_b_c_e": [4.97, 4.97, 7.05]}, "O": {"largest_shift_A": 0.06, "mean_PBEsol_born_charge_along_a_b_c_e": [-2.5, -2.5, -2.86]}}, "framework's_bonds": {"ideal": 48, "lost": 0, "new": 0}, "valence_edge": {"over_the_mean_potential_at_the_oxygen_cores_eV": 122.66, "elements'_shares": {"O": 1.0}}, "conduction_edge": {"over_the_mean_potential_at_the_oxygen_cores_eV": 125.02, "elements'_shares": {"Ti": 0.73, "Sn": 0.14, "O": 0.13}}}, "changes": {"from": "rutile TiO₂, stress-free", "1000 over the mean static permittivity": {"r²SCAN+rVV10": 25.6, "PBEsol": 32.2, "LDA": 18.9, "methods_agree_on_the_sign": "yes"}, "the gap, in eV": {"r²SCAN+rVV10": 0.15, "PBEsol": 0.06, "LDA": 0.03, "HSE06": 0.19, "dielectric-dependent hybrid": 0.62, "methods_agree_on_the_sign": "yes"}}, "r²SCAN+rVV10_structure": {"cell_A": [[4.662, 4.662, 0.0], [4.694, -4.694, 0.0], [-4.678, 0.016, -6.153]], "fractional_positions": {"Sn": "0.3764 0.8764 0.7528; 0.1264 0.6264 0.2528; 0.8764 0.3764 0.7528; 0.6264 0.1264 0.2528", "Ti": "0.2423 0.2423 0.4847; 0.9923 0.9923 0.9847; 0.7423 0.7423 0.4847; 0.4923 0.4923 0.9847", "O": "0.3766 0.1888 0.7531; 0.3766 0.5644 0.7531; 0.0481 0.7515 0.5031; 0.4550 0.7515 0.5031; 0.1266 0.3144 0.2531; 0.1266 0.9388 0.2531; 0.2050 0.5015 0.0031; 0.8766 0.0644 0.7531; 0.8766 0.6888 0.7531; 0.5481 0.2515 0.5031; 0.9550 0.2515 0.5031; 0.6266 0.4388 0.2531; 0.2981 0.0015 0.0031; 0.7050 0.0015 0.0031; 0.6266 0.8144 0.2531; 0.7981 0.5015 0.0031"}}, "notes_on_the_results": {"doubts": ["In r²SCAN+rVV10 and the LDA a field of 1 MV/cm seems to switch the cell to another polarisation or form, which may even lie slightly lower, so the permittivity between the fields includes that jump, and may not be reversible.", "In r²SCAN+rVV10 and the LDA the cell is polar, so its permittivity may be a frozen ferroelectric's, and far from that at room temperature."]}, "run_times": ["a search with the learned potential PET-MAD, 3 runs (24 atoms): 56 to 102 s each on 16 vCPUs (AMD EPYC).", "PBEsol relaxation in VASP, 8 runs (24 atoms): 154 to 585 s each on 16 vCPUs (AMD EPYC, Intel Xeon).", "PBEsol forces on displaced atoms in VASP, 11 runs (24 atoms): 512 to 931 s each on 16 vCPUs (AMD EPYC, Intel Xeon).", "r²SCAN+rVV10 relaxation in VASP, 4 runs (24 atoms): 811 to 1,492 s each on 16 vCPUs (AMD EPYC).", "PBEsol permittivity and Born charges by perturbation theory in VASP, 4 runs (24 atoms): 1,183 to 1,533 s each on 16 vCPUs (AMD EPYC).", "r²SCAN+rVV10 forces on displaced atoms in VASP, 7 runs (24 atoms): 638 to 1,224 s each on 16 vCPUs (AMD EPYC, Intel Xeon).", "r²SCAN+rVV10 relaxation under constant forces in VASP, 5 runs (24 atoms): 962 to 2,144 s each on 16 vCPUs (AMD EPYC, Intel Xeon).", "r²SCAN+rVV10 levels on a fine mesh in VASP (24 atoms): 508 s on 16 vCPUs (AMD EPYC).", "PBEsol relaxation under constant forces in VASP, 2 runs (24 atoms): 340 to 452 s each on 16 vCPUs (AMD EPYC).", "PBEsol levels on a fine mesh in VASP, 4 runs (24 atoms): 183 to 339 s each on 16 vCPUs (AMD EPYC, Intel Xeon).", "LDA relaxation in VASP, 3 runs (24 atoms): 307 to 877 s each on 16 vCPUs (AMD EPYC).", "LDA forces on displaced atoms in VASP, 3 runs (24 atoms): 286 to 532 s each on 16 vCPUs (AMD EPYC, Intel Xeon).", "LDA permittivity and Born charges by perturbation theory in VASP (24 atoms): 3,101 s on 16 vCPUs (AMD EPYC).", "LDA relaxation under constant forces in VASP, 2 runs (24 atoms): 433 to 677 s each on 16 vCPUs (AMD EPYC).", "LDA levels on a fine mesh in VASP (24 atoms): 332 s on 16 vCPUs (AMD EPYC).", "HSE06 single point in VASP, 3 runs (24 atoms): 625 to 667 s each on 32 vCPUs (AMD EPYC, Intel Xeon).", "dielectric-dependent hybrid single point in VASP (24 atoms): 613 s on 32 vCPUs (Intel Xeon)."]}